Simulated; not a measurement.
{"formula": "V4MnFe", "space_group": "C2/m", "property": "electric field gradients and quadrupole couplings", "method": {"name": "r²SCAN", "program": "dft", "known_error": "In our tests on 74 crystals, none a known magnet or with a U, 83 quadrupole couplings lay typically 10% from the measured ones, but small ones can be far off, and in four salts with nearly degenerate d orbitals Fe's Mössbauer splittings were mostly 1.6 to 3 times too large."}, "notes": ["The gradients are for atoms at rest. Vzz is the tensor's principal value of largest size. A coupling is the size of eQVzz/h, for the isotope's tabulated quadrupole moment Q (Stone, IAEA, INDC(NDS)-0833, 2021). A site's number counts its element's sites in the structure's order.", "The gradients are those of the magnetic state, whose order, uneven filling of the orbitals or slight distortion can give a site a gradient or an asymmetry that the structure's symmetry forbids. Where it makes a site's atoms differ, the largest is given. An NQR line leaves out the hyperfine field of that order, which would split it.", "The remaining notes are on the crystal's structure and ground state.", "r²SCAN puts the magnetic metals Cr, Fe and Co too low in energy beside many of their compounds, so one that has been made can seem unstable, most of all where that element is among its competing phases.", "r²SCAN can give a metal moments that are too large, or that the real one lacks, and can choose the wrong order."], "caution": "Some of these results are doubtful; see the notes after them.", "values": {"sites": {"V1": {"Vzz_1e21_V_per_m2": 1.95, "asymmetry": 0.09, "Vzz_axis": "at 50° to its shortest bond (to Fe)", "isotope": "51V", "quadrupole_coupling_size_MHz": 2.45, "highest_NQR_line_MHz": 0.525}, "V2": {"Vzz_1e21_V_per_m2": 1.5, "asymmetry": 0.11, "Vzz_axis": "at 49° to its shortest bond (to Fe)", "isotope": "51V", "quadrupole_coupling_size_MHz": 1.89, "highest_NQR_line_MHz": 0.404}, "Mn": {"Vzz_1e21_V_per_m2": -2.6, "asymmetry": 0.42, "isotope": "55Mn", "quadrupole_coupling_size_MHz": 20.7, "highest_NQR_line_MHz": 6.02}, "Fe": {"Vzz_1e21_V_per_m2": -3.0, "asymmetry": 0.53}}}, "structure": {"cell": {"a": 9.332, "b": 2.938, "c": 5.901, "beta": 108.44}, "sites": [["V", "4i", 0.3355, 0, 0.6681], ["V", "4i", 0.3364, 0, 0.1678], ["Mn", "2a", 0, 0, 0], ["Fe", "2c", 0, 0, 0.5]], "relaxed_in": "r²SCAN", "starting_structure": "a calculated one from the Alexandria database"}, "ground_state": {"method": "r²SCAN", "program": "dft", "energy_above_hull_meV_per_atom": 14, "magnetic_order": "antiferromagnetic"}, "notes_on_the_results": {"notes": ["By Löwdin's projections, V1's d orbitals hold 3.99 electrons, and dxy + dx²−y² − (dxz + dyz)/2 − dz² is +0.02, with z along the axis of Vzz; V2's d orbitals hold 3.99 electrons, and dxy + dx²−y² − (dxz + dyz)/2 − dz² is +0.02, with z along the axis of Vzz. These counts move charge from anions to cations, so they compare only between sites with like neighbours, and to about 0.03 electron. A positive imbalance makes Vzz more positive, but uneven p orbitals, which aren't counted, often outweigh it.", "At Mn and Fe, a coarser mesh of k-points may change the gradient by up to a quarter, or by 0.04 × 10²¹ V/m² where it is small."]}, "run_times": {"this_property": ["r²SCAN single point with electric field gradients, 2 runs (12 atoms, spin-polarised): 70 s (594 k-points) and 2.4 min (1,188 k-points) on 16 vCPUs (AMD EPYC).", "r²SCAN single point (12 atoms, 576 k-points, spin-polarised): 2.0 min on 16 vCPUs (AMD EPYC).", "Together these used 88 vCPU-minutes."]}}